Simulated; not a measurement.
{"film": "hydrogenated amorphous silicon carbonitride (SiCN:H) with 39% H", "guest": "Pb", "method": "Plane-wave PAW DFT in our DFT code, at Γ, in fixed periodic cells with one added atom of the guest. Many starts were proposed by a learned potential, and r²SCAN found every structure here, with a cutoff of 330 eV, coarse grids and a held total spin. Energies are single points at those structures, with a free spin and the program's search for lower electronic states, in r²SCAN, r²SCAN+rVV10 and PBEsol at 570 eV, and in HSE06 and DD-PBE0 at 510 eV. (The cutoffs are smooth, and the program's warnings quote their upper ends, 10% higher.) Another method may prefer another site, spin or path than r²SCAN's. DD-PBE0 is PBE0 with 1/ε∞ of exact exchange, here 0.3. A full shell with a wide gap was tested for a magnetic state only in r²SCAN. There is no spin–orbit coupling, and no thermal or zero-point term. A cell's highest filled and lowest empty Kohn–Sham levels are given where they lie at the guest, shifted for its images, which can put them outside the gap.", "cells": "The film is modelled by 5 periodic cells, with no surface, which were chosen from 12 for a low energy and a wide gap. Each was built from chosen groups, with no dangling bond, by Wooten, Winer and Weaire's bond switching on our own rough springs, at a chosen 1.9 g/cm³, so its chemistry is assumed, and a deposited film has more defects. The learned potential PET-MAD-S 1.6 then relaxed each, with or without a brief anneal, and kept whichever of 50 or more local disturbances lowered it, and r²SCAN+rVV10 relaxed it to zero stress. This record uses 4 of them.", "check_against_measurements": "We found no measured energy of solution or charge level to check these against. Ten ions' bonds in silica, two silicate glasses and As₂Se₃ were a mean of 3.7% from those in X-ray absorption, and mostly too long, which missed our mark of 3%. The measured ions have compensating charges nearby, which these lack, and six are in a glass of another composition.", "known_errors": "Cells scatter by a median 0.14 eV, and in 10 trials another seed's first search moved the stablest energy by a mean of 0.15 eV (each about 6% of a typical one), and at worst by 0.65 eV. In cells four times as large, 9 energies at charge +1 moved by a mean of 0.02 eV (about 1%), 16 at +2 by 0.10 eV (2%), and 10 at higher charges by 0.25 eV (5%), and at worst by 0.53 eV. About a tenth of charged sites have a potential that is centred away from the guest, and can be further off. VASP's r²SCAN, at the same structures, differed from 21 energies of solution by a mean of 0.04 eV (1.5%). A search twice as hard found a site over 0.1 eV lower for 16 of 81 charges, and ended that much higher for 3. Real films have rarer and deeper sites, and other defects, than a few small cells do, and their density may differ.", "film_alone": {"atoms_in_a_cell": {"Si": 36, "N": 22, "C": 28, "H": 54}, "density_g_per_cm3": 1.89, "r²SCAN_permittivity_at_Γ_as_a_median_of_three_cells": {"static": 4.92, "optical": 3.31}, "gap_at_Γ_eV": {"r²SCAN": 4.04, "r²SCAN+rVV10": 3.95, "PBEsol": 3.52, "HSE06": 4.76, "DD-PBE0": 5.89}}, "definitions": "An energy of solution is that of moving one atom from its own crystal (fcc Pb, relaxed in each semilocal method on a dense mesh), or from the vacuum, to the lowest site found in a cell. Any electrons go to or from the middle of that method's gap. A real contact sets another Fermi level, and each eV higher adds the charge × 1 eV, so a negative energy needn't mean that the metal dissolves. A charge is the whole cell's, and needn't be the guest's oxidation state. Its images are corrected by Kumagai and Oba's scheme. Charges from 0 to +3 were tried. A learned potential relaxed over 100 starts in a cell, in its voids and its bonds, and at each charge r²SCAN relaxed the lowest few and some others. In cell 4 r²SCAN also started from low sites found there for Ba. The guest replaces no atom, so a slow reaction with the film could end lower. A charge has values only if r²SCAN leaves no loose electron, hole or spin in the film in at least half of the cells, though the film's own bonds may take up or give a pair of electrons. A level under 0 or over the gap lies in a band. Two of the film's atoms count as bonded up to 0.33 Å over their covalent radii's sum, unless both are Si, Ge, B or P and they share two or more N, O or C neighbours. A bond is listed as broken or made only if their distance also changes by over 0.5 Å, and a metal's contacts with metals, Si or Ge aren't listed.", "stablest_charge_at_mid-gap": {"r²SCAN": "0", "r²SCAN+rVV10": "0", "PBEsol": "0", "HSE06": "0", "DD-PBE0": "0"}, "its_mean_energy_of_solution_eV": {"from_its_crystal": {"r²SCAN": 1.22, "r²SCAN+rVV10": 1.11, "PBEsol": 1.41}, "from_the_free_atom": {"r²SCAN": -1.59, "r²SCAN+rVV10": -1.99, "PBEsol": -1.94, "HSE06": -1.33, "DD-PBE0": -1.3}}, "references'_moments_μB": {"the_free_atom": 2.0}, "mean_charge_levels_over_the_valence_edge_eV": {"r²SCAN": {"+2/0": 0.94}, "r²SCAN+rVV10": {"+2/0": 0.96}, "PBEsol": {"+2/0": 0.88}, "HSE06": {"+2/0": 1.48}, "DD-PBE0": {"+2/0": 2.09}}, "methods_agree_on": {"the_stablest_charge": true, "the_sign_from_its_crystal": true, "the_sign_from_the_free_atom": true}, "by_charge": {"0": {"mean_from_its_crystal_eV": {"r²SCAN": 1.22, "r²SCAN+rVV10": 1.11, "PBEsol": 1.41}, "mean_from_the_free_atom_eV": {"r²SCAN": -1.59, "r²SCAN+rVV10": -1.99, "PBEsol": -1.94, "HSE06": -1.33, "DD-PBE0": -1.3}, "r²SCAN_lowest_sites": {"cell 1": {"from_its_crystal_eV": 1.67, "film's_bonds_changed": {"broken": {"N–H": 1}}, "neighbours_Å": "H 1.88, N 2.24", "guest's_Bader_charge_e": 0.94, "cell's_moment_μB": 0, "atoms_within_3.6_Å_of_the_guest_xyz": "H 0.56 0.26 -1.77; N -1.44 1.70 -0.24; H 1.73 1.70 0.23; H -2.23 -1.38 0.50; H 1.80 0.46 2.31; H -1.70 -1.47 -2.11; H 0.55 1.61 2.79; Si -0.85 2.96 -1.30; Si -2.42 2.26 1.10; H -2.27 0.33 2.74; H 0.75 -2.50 2.45"}, "cell 2": {"from_its_crystal_eV": 1.04, "film's_bonds_changed": {"broken": {"Si–C": 2, "N–H": 1}, "made": {"Si–N": 1, "C–H": 1}}, "neighbours_Å": "N 2.28, N 2.51, Si 2.70", "guest's_Bader_charge_e": 0.79, "cell's_moment_μB": 0, "lowest_empty_level": {"over_the_film's_valence_edge_eV": 3.38, "share_on_the_guest": 0.33}, "atoms_within_3.6_Å_of_the_guest_xyz": "N 1.33 -0.56 1.77; N 1.63 1.81 -0.59; H 0.38 -2.57 0.53; Si -0.97 1.55 1.99; H 2.29 1.21 -1.08; H 1.63 -2.67 -0.72; C 1.41 -2.87 0.33; H -2.36 0.50 -2.29; Si 2.44 -1.82 1.44; Si 1.96 0.70 2.65; H -2.00 -2.73 0.00; Si 0.89 2.89 -1.76; H -2.04 2.47 -1.43; H -1.73 -2.59 1.75"}, "cell 3": {"from_its_crystal_eV": 1.7, "film's_bonds_changed": {"broken": {"N–H": 1}}, "neighbours_Å": "H 1.87, N 2.27", "guest's_Bader_charge_e": 0.99, "cell's_moment_μB": 0, "highest_filled_level": {"over_the_film's_valence_edge_eV": 0.09, "share_on_the_guest": 0.25}, "lowest_empty_level": {"over_the_film's_valence_edge_eV": 3.39, "share_on_the_guest": 0.42}, "atoms_within_3.6_Å_of_the_guest_xyz": "H -1.06 -1.33 -0.78; N -0.32 -0.85 2.07; N 2.40 -1.15 -1.01; H 2.31 1.41 1.00; H 0.63 2.77 -0.58; H -0.25 2.20 -2.00; H -2.94 -0.27 1.00; H -0.51 -3.05 0.73; H 2.66 -0.60 1.80; H 0.51 2.17 2.42; Si -0.40 -2.55 2.12; C 0.11 3.09 -1.48; Si 2.45 -0.20 -2.47; N 2.57 1.38 -1.96; Si -0.24 0.04 3.53"}, "cell 4": {"from_its_crystal_eV": 0.47, "film's_bonds_changed": {"broken": {"Si–C": 1}}, "neighbours_Å": "C 2.48, Si 2.63", "guest's_Bader_charge_e": 0.61, "cell's_moment_μB": 0, "highest_filled_level": {"over_the_film's_valence_edge_eV": 0.55, "share_on_the_guest": 0.26}, "atoms_within_3.6_Å_of_the_guest_xyz": "H 1.38 -0.87 1.79; C 1.76 1.18 -1.29; Si -0.80 2.39 0.73; H -2.04 1.29 -1.18; H 1.07 -2.52 -0.88; C 2.36 -0.40 1.62; C -2.38 1.70 -0.21; Si 2.96 0.32 -0.18; H 0.35 -2.17 -2.44; C 1.21 -2.64 -1.96; H -0.50 0.81 -3.38"}}}, "+1": {"mean_from_its_crystal_eV": {"r²SCAN": 2.32, "r²SCAN+rVV10": 2.16, "PBEsol": 2.43}, "mean_from_the_free_atom_eV": {"r²SCAN": -0.49, "r²SCAN+rVV10": -0.94, "PBEsol": -0.92, "HSE06": -0.4, "DD-PBE0": -0.42}, "r²SCAN_lowest_sites": {"cell 1": {"from_its_crystal_eV": 2.44, "charge_correction_in_that_eV": 0.31, "film's_bonds_changed": "none", "neighbours_Å": "N 2.46, N 2.50", "guest's_Bader_charge_e": 0.72, "cell's_moment_μB": 1.0, "guest's_Hirshfeld_moment_μB": 0.64, "highest_filled_level": {"over_the_film's_valence_edge_eV": 0.87, "share_on_the_guest": 0.54}, "lowest_empty_level": {"over_the_film's_valence_edge_eV": 2.27, "share_on_the_guest": 0.46}, "atoms_within_3.6_Å_of_the_guest_xyz": "N -1.09 -1.98 -0.96; N 2.13 -1.21 -0.53; H -1.76 -2.13 -0.19; H 0.90 2.56 0.60; H -2.31 0.27 1.64; H 2.79 -0.46 -0.37; H -1.18 2.42 -1.42; N 1.39 -0.28 -3.07; C -2.42 -0.54 2.36; Si -0.35 3.38 0.69; Si 2.34 -2.49 0.68; Si 2.09 -1.67 -2.25; H -2.58 -1.49 1.84; Si -0.08 -3.46 -0.86; H -1.29 0.90 -3.22"}, "cell 2": {"from_its_crystal_eV": 2.28, "charge_correction_in_that_eV": 0.27, "film's_bonds_changed": {"broken": {"Si–C": 2, "N–H": 1}, "made": {"Si–N": 1, "C–H": 1}}, "neighbours_Å": "N 2.29, N 2.51, Si 2.70", "guest's_Bader_charge_e": 0.81, "cell's_moment_μB": 1.0, "highest_filled_level": {"over_the_film's_valence_edge_eV": -0.49, "share_on_the_guest": 0.25}, "atoms_within_3.6_Å_of_the_guest_xyz": "N 1.33 -0.56 1.78; N 1.62 1.83 -0.56; H 0.34 -2.56 0.64; Si -0.99 1.55 1.98; H 2.28 1.22 -1.03; H 1.54 -2.66 -0.67; C 1.36 -2.87 0.39; H -2.35 0.49 -2.29; Si 2.44 -1.82 1.45; Si 1.96 0.70 2.66; H -2.02 -2.72 0.01; Si 0.89 2.89 -1.74; H -2.05 2.46 -1.42; H -1.77 -2.58 1.76"}, "cell 3": {"from_its_crystal_eV": 2.55, "charge_correction_in_that_eV": 0.33, "film's_bonds_changed": "none", "neighbours_Å": "N 2.52, N 2.71", "guest's_Bader_charge_e": 0.73, "cell's_moment_μB": 1.0, "guest's_Hirshfeld_moment_μB": 0.67, "highest_filled_level": {"over_the_film's_valence_edge_eV": 0.96, "share_on_the_guest": 0.51}, "lowest_empty_level": {"over_the_film's_valence_edge_eV": 2.39, "share_on_the_guest": 0.43}, "atoms_within_3.6_Å_of_the_guest_xyz": "N 2.08 -1.15 -0.85; N -0.91 -0.80 2.42; H 2.01 1.46 1.24; H -1.84 -0.55 2.06; H 0.29 2.79 -0.36; H -0.59 2.17 -1.78; H -0.83 -2.78 0.84; N 2.18 1.36 -1.72; H 2.35 -0.57 1.96; Si 2.15 -0.20 -2.32; C -0.24 3.07 -1.26; H -3.20 -0.42 0.81; H 0.08 2.15 2.66; H -0.71 -2.44 -2.39; Si -0.79 -2.55 2.31; N 0.88 -0.57 -3.41; C 2.56 2.33 0.89"}, "cell 4": {"from_its_crystal_eV": 2.01, "charge_correction_in_that_eV": 0.32, "film's_bonds_changed": {"broken": {"Si–C": 1}}, "neighbours_Å": "C 2.40, Si 2.84", "guest's_Bader_charge_e": 0.82, "cell's_moment_μB": 1.0, "guest's_Hirshfeld_moment_μB": 0.3, "lowest_empty_level": {"over_the_film's_valence_edge_eV": 0.43, "share_on_the_guest": 0.28}, "atoms_within_3.6_Å_of_the_guest_xyz": "C 1.72 1.22 -1.15; H 1.32 -0.84 1.92; H -2.07 1.35 -1.05; H 1.07 -2.50 -0.68; Si -0.92 2.56 0.82; C 2.30 -0.36 1.75; C -2.40 1.71 -0.06; Si 2.94 0.36 -0.03; H 0.29 -2.12 -2.23; C 1.18 -2.58 -1.77; H -0.55 0.87 -3.23"}}}, "+2": {"mean_from_its_crystal_eV": {"r²SCAN": 3.38, "r²SCAN+rVV10": 3.15, "PBEsol": 3.17}, "mean_from_the_free_atom_eV": {"r²SCAN": 0.56, "r²SCAN+rVV10": 0.05, "PBEsol": -0.18, "HSE06": 0.46, "DD-PBE0": 0.42}, "r²SCAN_lowest_sites": {"cell 1": {"from_its_crystal_eV": 3.54, "charge_correction_in_that_eV": 1.23, "film's_bonds_changed": "none", "neighbours_Å": "N 2.44, N 2.45, N 2.46", "guest's_Bader_charge_e": 1.24, "cell's_moment_μB": 0, "lowest_empty_level": {"over_the_film's_valence_edge_eV": 1.05, "share_on_the_guest": 0.4}, "atoms_within_3.6_Å_of_the_guest_xyz": "N -1.25 -2.08 -0.22; N 1.98 -1.42 0.23; N 1.06 -0.45 -2.17; H -1.75 2.07 -0.43; H -1.94 -0.26 2.01; H 0.64 2.36 1.40; H 2.71 -0.72 0.38; H -1.86 -2.06 0.60; H -1.63 0.72 -2.45; Si 1.90 -1.93 -1.49; H 1.64 2.79 -1.14; C -1.54 3.10 -0.12; Si -0.61 3.19 1.50; Si -2.30 -2.15 -1.70; Si -0.15 -0.87 -3.49"}, "cell 2": {"from_its_crystal_eV": 3.33, "charge_correction_in_that_eV": 1.15, "film's_bonds_changed": {"broken": {"Si–C": 1}, "made": {"Si–N": 1}}, "neighbours_Å": "H 2.29, H 2.34, C 2.48, N 2.70", "guest's_Bader_charge_e": 1.15, "cell's_moment_μB": 0, "lowest_empty_level": {"over_the_film's_valence_edge_eV": 1.55, "share_on_the_guest": 0.33}, "atoms_within_3.6_Å_of_the_guest_xyz": "H 0.49 2.15 0.65; H -0.59 -1.67 1.54; C -2.01 1.41 0.33; H 0.90 1.81 -1.60; N -0.42 -1.00 -2.47; Si -0.91 2.42 1.29; H 2.15 -0.47 1.94; C -1.47 -1.52 2.19; N 1.51 -0.19 2.68; N -2.72 -1.34 -0.65; H 2.07 -2.13 -1.07; Si -1.58 -2.16 -1.70; C 0.84 1.65 -2.68; Si -0.67 0.64 -3.25; N 2.31 -1.62 -1.91; H 3.32 0.67 0.41; N -0.80 1.69 2.87; N -0.89 -3.31 -0.54; Si -2.96 -1.56 1.07; Si -1.16 -0.03 3.40"}, "cell 3": {"from_its_crystal_eV": 3.44, "charge_correction_in_that_eV": 1.0, "film's_bonds_changed": {"broken": {"Si–C": 1}, "made": {"Si–N": 1}}, "neighbours_Å": "C 2.37, N 2.52, N 2.57", "guest's_Bader_charge_e": 1.07, "cell's_moment_μB": 0, "atoms_within_3.6_Å_of_the_guest_xyz": "C 0.57 -0.87 -2.14; N -1.57 -1.86 -0.66; N 0.76 -2.45 0.20; H -0.09 2.24 -1.52; H 1.66 -0.79 -2.04; H -2.70 0.57 -0.13; Si -0.05 -2.42 -1.41; H -2.12 -1.37 -1.35; H 2.81 0.74 0.83; H 1.77 -2.46 0.15; H 2.05 -1.68 1.89; H -1.18 2.61 1.58; H 0.84 0.94 3.16; C -3.19 1.32 -0.74; Si 0.17 -3.05 1.80; C -0.91 2.91 -1.82; H 0.41 3.32 1.24; H -2.83 0.16 2.16"}, "cell 4": {"from_its_crystal_eV": 3.19, "charge_correction_in_that_eV": 1.22, "film's_bonds_changed": "none", "neighbours_Å": "N 2.39, N 2.59", "guest's_Bader_charge_e": 1.28, "cell's_moment_μB": 0, "atoms_within_3.6_Å_of_the_guest_xyz": "N -2.29 -0.65 -0.21; N -0.56 1.82 -1.77; H 0.12 1.66 1.99; N -0.88 -2.57 0.88; N -2.13 1.88 0.44; H 2.09 -2.02 0.24; N 0.20 -0.72 2.89; H 1.84 -1.45 1.86; H 0.22 2.46 -1.79; Si -2.93 0.45 0.99; Si -0.56 0.83 3.05; H -1.77 2.46 1.19; H -1.31 -1.57 -2.63; H -0.31 -3.29 0.43; Si -0.64 0.82 -3.22; H 1.64 -0.08 -3.00; Si -2.44 -2.41 0.12; C 2.48 -2.06 1.25; H 1.16 -0.68 3.21; Si -2.07 2.56 -1.12; C -1.76 -0.63 -2.96; Si -3.05 -0.13 -1.74; H 2.51 -1.85 -1.62; Si -0.41 -2.38 2.56"}}}}, "charges_with_no_value": {"+3": "In r²SCAN a hole lies in the film, or in a new bond between its anions, in most or all of the cells."}, "doubts": ["Some of these results are doubtful; see the notes after them."], "notes_on_the_results": {"doubts": ["No lower charge than the stablest was tried.", "At charge +1 in cell 2, in r²SCAN, r²SCAN+rVV10, PBEsol and HSE06, a hole lies in the film, or in a new bond between its anions.", "At charge +1 in cell 2, in DD-PBE0, much of the spin lies in the film, away from the guest.", "At charge +2 in cell 4, the film ends 0.07 eV lower in r²SCAN once the guest is taken out again, and that gain isn't counted."]}, "run_times": ["the guest's starting places, by geometry alone, 4 runs: 25 to 27 s each on 4 vCPUs (Intel Xeon).", "relaxations with a learned potential, and not DFT, 32 runs (141 atoms): 5 to 39 s each on one shared H100.", "relaxations at each charge, in r²SCAN at the searches' cutoff, in our DFT code, 4 runs (141 atoms): 1,455 to 4,249 s each on 8 vCPUs (AMD EPYC, Intel Xeon).", "single points in r²SCAN, then r²SCAN+rVV10, then PBEsol, with the search for lower states, in our DFT code, 16 runs (140 to 141 atoms): 51 to 254 s each on 8 vCPUs (AMD EPYC, Intel Xeon).", "single points in HSE06, then DD-PBE0, with the search for lower states, in our DFT code, 4 runs (140 atoms): 12 to 20 s each on one H200.", "relaxations of the film with the guest taken out, in r²SCAN at the searches' cutoff, in our DFT code, 6 runs (140 atoms): 146 to 439 s each on 4 vCPUs (AMD EPYC 9755, Intel Xeon).", "single points in HSE06, then DD-PBE0, with the search for lower states, in our DFT code, 6 runs (141 atoms): 164 to 1,058 s each on 16 vCPUs (AMD EPYC, Intel Xeon).", "relaxations at each charge, in r²SCAN at the searches' cutoff, in our DFT code, 4 runs (141 atoms): 75 to 246 s each on 4 vCPUs (AMD EPYC, AMD EPYC 9755).", "single points in r²SCAN, with the search for lower states, in our DFT code, 5 runs (140 atoms): 51 to 84 s each on 8 vCPUs (AMD EPYC, AMD EPYC 9755, Intel Xeon).", "single points in HSE06, then DD-PBE0, with the search for lower states, in our DFT code, 6 runs (141 atoms): 19 to 51 s each on one H100.", "the free atom in r²SCAN, in our DFT code (1 atoms): 520 s on 8 vCPUs (AMD EPYC).", "the free atom in r²SCAN+rVV10, in our DFT code (1 atoms): 533 s on 8 vCPUs (AMD EPYC).", "the free atom in PBEsol, in our DFT code (1 atoms): 472 s on 8 vCPUs (AMD EPYC).", "the free atom in HSE06, in our DFT code (1 atoms): 110 s on 8 vCPUs (AMD EPYC).", "the free atom in DD-PBE0, in our DFT code (1 atoms): 103 s on 8 vCPUs (AMD EPYC).", "the guest's own crystal, relaxed in r²SCAN, in our DFT code (1 atoms): 16 s on 8 vCPUs (AMD EPYC).", "the guest's own crystal, relaxed in r²SCAN+rVV10, in our DFT code (1 atoms): 16 s on 8 vCPUs (AMD EPYC).", "the guest's own crystal, relaxed in PBEsol, in our DFT code (1 atoms): 12 s on 8 vCPUs (AMD EPYC)."]}